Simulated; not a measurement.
{"material": "amorphous SiO₂/largely crystalline HfO₂ with an oxide layer of 50% Sr and 50% Zr, at 10.9×10¹⁴ cations/cm²", "family": "thinner and thicker dipole layers between amorphous silica and largely crystalline hafnia", "design": {"dopant": "Zr", "codopant": "Sr", "share": 50, "cations": 12}, "added_cations_1e14_per_cm2": {"Sr": 5.44, "Zr": 5.44}, "method": "Learned potentials made this structure. NEP89 quenched the two films, and PET-MAD relaxed them, and then, with every mass set to 25 u, melted the middle of the stack at 5000 K, held it at 3200 K for 4.5 ps, cooled it to 1400 K in 9 ps and then to 100 K, and relaxed it. r²SCAN at 500 eV (PAW, Γ point, dipole correction) then relaxed it for up to 12 steps, towards 0.12 eV/Å. Atoms tagged 0 stayed where the potentials put them, and those tagged 2 moved as one body. The undoped stacks' and crystalline oxides' values were calculated beforehand in the DFT code, with the same PAW files. A threshold shift is the vacuum step of a blank, which is the same stack with a layer of HfO₂, less this stack's. The blank's layer has as many cations as this one. What HSE06 adds to the blank is taken from a blank with eight. No cell was tested for whether bonds still join the silica to the hafnia.", "check_against_measurements": "At this dose the method failed its check. With La, Al and Y, mean shifts from the blank were 0.37 V off, where predicting no shift gives 0.29, though the three came out in the measured order. From the stack with no layer, which wasn't the check's zero, they were 0.20 V off. The measured values were interpolated or scaled from other doses, and the other elements and quantities are unchecked at this one. Measured with Sr alone, in other stacks: the most negative of five caps of unknown dose (Kirsch et al., Applied Physics Letters, 2008), whose shifts were 0.25 to 0.6 V in size (Sivasubramani et al., VLSI Symposium 2007). No measured shift was compared for Zr.", "limits": "There is no silicon channel, gate metal or fixed charge, and the layer was put at the interface by hand. The potentials have no explicit long-range electrostatics. PET-MAD's energies favour large dipoles more than r²SCAN's do, so it probably exaggerates differences between layers. The slab's free faces can set its gap. The melt's height is fixed by an assumed volume for each oxide, which the added thickness mostly repeats.", "note": "This is one small glass. Its step scatters from glass to glass by 0.6 to 1.2 V, depending on the layer, so only the mean of many is a prediction. A state's shares are as the DFT code divides it among the atoms, and another division would give other shares.", "zero_of_the_shifts": "The blank only adds HfO₂ to HfO₂, which should shift nothing, yet its vacuum step lies 0.41 ± 0.05 V from that of the stack with no layer, for an unknown cause. So the zero of these shifts is unsure by about that much, and those from the blank were mostly more negative than the measured ones.", "threshold_shift_of_all_cells_V": {"mean": -0.906, "standard_error": 0.074, "cells": 127, "mean_from_the_stack_with_no_layer": -0.501}, "r2SCAN": {"vacuum_step_hafnia_less_silica_eV": 1.758, "slab_gap_eV": 3.265, "highest_filled_state_shares": {"Si": 0.0, "O": 0.96, "Hf": 0.04, "Sr": 0.0, "Zr": 0.0}, "lowest_empty_state_shares": {"Si": 0.26, "O": 0.7, "Hf": 0.0, "Sr": 0.03, "Zr": 0.01}, "threshold_shift_V": -2.497, "largest_force_left_eV_per_angstrom": 0.108, "dopants": {"Sr": {"effective_coordination_number": 5.43, "oxygen_bond_angstrom": 2.535, "share_of_its_oxygens_on_Si": 0.39, "share_of_its_oxygens_on_Hf": 0.48}, "Zr": {"effective_coordination_number": 5.35, "oxygen_bond_angstrom": 2.08, "share_of_its_oxygens_on_Si": 0.31, "share_of_its_oxygens_on_Hf": 0.54}}, "Si_O_Si_bridges": 42, "oxygens_on_one_Si": 12, "O_O_bonds": 0}, "structure_from_the_learned_potentials": {"cell_angstrom": [10.5, 10.5, 32.0], "elements": "Si O O Si Si Si Si O O Si Si O Si O O O O O O Si O O Si O O O O Si O Si O Si O O O O O O Si O O O Si O Si O Si Si O Si O Si Si O O Si O O O O O O O Si O Si O O O O O O O O O O Hf O O O O O O Hf Hf O Hf Hf Hf Hf O Hf O O Hf Hf Hf O O O O O O Hf Hf O O O O O O O Hf O O Hf O O O O O Hf O Hf O O O O O O O Hf O Hf O Hf Hf O O O Hf O Hf Hf O O O O O O O O O O Sr O Zr O O Zr Sr Zr O Sr Sr Zr Zr O O Sr O Zr O Sr", "tags": "111001111100101010001101100110101000101010111000011100101001101101110101111211211211111112111211211121221121112122111221211122121221121121112211111111111111111111111111111111", "positions_angstrom": [[0.97, 4.001, 17.021], [4.971, 5.365, 10.457], [2.192, 1.486, 12.387], [3.596, 3.694, 6.865], [5.059, 10.08, 8.685], [5.641, 2.492, 14.006], [2.474, 6.608, 12.282], [8.712, 9.457, 11.998], [6.992, 1.658, 14.227], [2.095, 10.492, 12.995], [6.963, 6.134, 8.452], [6.933, 4.547, 8.743], [9.859, 10.472, 11.568], [4.485, 0.013, 5.475], [5.615, 4.124, 13.618], [4.47, 0.942, 7.989], [10.483, 3.83, 11.555], [0.477, 1.61, 8.132], [4.698, 9.013, 7.537], [1.615, 8.083, 7.324], [1.706, 7.063, 13.614], [10.246, 5.786, 9.634], [4.222, 6.594, 6.818], [4.067, 5.429, 15.419], [8.053, 3.541, 10.997], [10.227, 4.294, 7.474], [6.672, 10.283, 8.852], [3.969, 8.832, 11.307], [0.643, 3.466, 18.575], [5.058, 1.201, 6.472], [4.73, 2.395, 15.33], [3.952, 9.093, 6.073], [10.053, 10.454, 9.958], [4.401, 7.62, 5.537], [2.312, 8.982, 6.115], [0.42, 6.954, 7.252], [3.916, 6.06, 12.877], [8.428, 6.353, 7.75], [4.54, 3.85, 9.946], [5.656, 6.439, 7.56], [0.756, 9.932, 12.276], [4.059, 3.789, 8.413], [3.357, 2.58, 12.386], [3.42, 3.286, 10.948], [7.232, 3.245, 9.661], [4.502, 2.638, 6.021], [7.608, 0.792, 7.953], [0.862, 3.185, 7.949], [8.03, 2.126, 8.824], [5.942, 6.51, 11.126], [2.266, 3.036, 16.793], [0.722, 4.712, 10.476], [9.959, 5.845, 7.99], [2.048, 3.235, 6.849], [6.737, 7.522, 14.837], [10.395, 0.1, 8.386], [6.934, 6.963, 9.844], [1.39, 3.783, 9.376], [3.802, 5.15, 6.217], [4.255, 9.788, 10.048], [4.758, 1.838, 12.78], [8.996, 0.065, 7.524], [2.759, 7.775, 11.166], [4.137, 4.814, 13.971], [0.916, 9.347, 8.125], [9.173, 3.059, 12.072], [5.755, 2.78, 10.1], [5.296, 7.95, 11.567], [6.688, 1.162, 6.636], [1.73, 5.569, 11.336], [2.917, 7.122, 7.733], [6.999, 6.101, 12.24], [1.423, 8.326, 22.159], [3.753, 7.401, 23.152], [6.603, 5.769, 17.851], [6.649, 0.328, 26.525], [7.537, 3.521, 20.794], [10.178, 8.445, 20.187], [8.579, 6.104, 24.885], [1.336, 3.587, 21.833], [8.057, 1.392, 19.922], [9.843, 4.064, 24.144], [8.772, 4.138, 19.364], [1.814, 10.063, 21.067], [8.216, 4.854, 17.49], [9.271, 6.568, 18.736], [6.892, 10.285, 21.714], [5.361, 6.642, 21.984], [0.07, 2.428, 23.136], [5.177, 5.904, 25.395], [9.029, 7.679, 22.726], [5.465, 2.436, 23.715], [4.416, 7.549, 20.459], [3.489, 9.496, 25.353], [6.728, 1.378, 18.394], [10.214, 6.025, 23.608], [7.516, 7.682, 24.179], [3.933, 2.594, 22.359], [9.532, 0.77, 15.429], [8.849, 10.256, 21.857], [6.561, 4.906, 26.369], [3.727, 5.312, 21.698], [0.281, 7.605, 24.649], [5.409, 9.947, 25.335], [2.585, 7.02, 21.121], [6.437, 8.41, 22.508], [7.323, 2.771, 24.436], [6.26, 6.045, 23.715], [6.389, 2.145, 21.886], [7.058, 5.604, 21.123], [1.901, 2.567, 24.27], [9.943, 5.753, 21.579], [2.653, 0.639, 24.098], [5.975, 7.975, 25.505], [9.877, 8.639, 14.952], [8.639, 7.142, 20.655], [3.355, 10.455, 22.374], [6.294, 0.36, 23.718], [4.535, 4.191, 24.372], [9.345, 3.071, 21.631], [3.422, 6.636, 25.897], [2.822, 4.17, 23.187], [0.524, 0.712, 19.681], [0.667, 7.493, 18.476], [8.458, 9.362, 24.796], [9.802, 0.896, 24.24], [2.018, 0.382, 17.208], [8.814, 2.491, 26.474], [10.074, 9.239, 17.798], [1.75, 5.73, 23.863], [4.369, 1.382, 24.922], [1.951, 1.823, 18.656], [7.404, 4.339, 15.581], [8.091, 1.02, 25.356], [10.134, 3.63, 16.179], [10.116, 9.445, 23.475], [8.215, 4.147, 25.57], [0.85, 0.651, 22.402], [2.168, 8.457, 19.53], [5.672, 0.304, 20.147], [2.372, 7.763, 24.653], [1.368, 9.694, 24.401], [4.5, 2.002, 20.533], [0.137, 4.312, 20.386], [8.818, 3.549, 13.534], [7.72, 2.665, 17.249], [7.562, 8.764, 20.095], [3.499, 9.677, 12.622], [9.465, 6.317, 13.544], [4.638, 9.638, 16.185], [1.39, 5.955, 19.823], [4.704, 1.344, 17.803], [9.47, 1.471, 12.043], [5.972, 3.105, 19.507], [4.623, 4.149, 17.501], [1.084, 5.617, 16.92], [0.44, 9.929, 16.088], [2.097, 10.466, 14.613], [1.424, 8.044, 16.482], [0.178, 6.823, 15.135], [9.077, 7.212, 11.402], [3.719, 0.821, 16.122], [8.966, 6.265, 16.109], [4.366, 9.274, 18.782], [7.606, 7.97, 17.224], [7.631, 5.848, 14.287], [9.178, 10.182, 19.515], [3.02, 3.712, 13.506], [3.255, 3.123, 19.444], [3.882, 7.797, 14.956], [3.098, 0.605, 19.866], [8.604, 2.559, 15.348], [7.665, 10.261, 17.862], [7.786, 9.746, 14.178]]}, "structure_after_r2SCAN": {"cell_angstrom": [10.5, 10.5, 32.0], "elements": "Si O O Si Si Si Si O O Si Si O Si O O O O O O Si O O Si O O O O Si O Si O Si O O O O O O Si O O O Si O Si O Si Si O Si O Si Si O O Si O O O O O O O Si O Si O O O O O O O O O O Hf O O O O O O Hf Hf O Hf Hf Hf Hf O Hf O O Hf Hf Hf O O O O O O Hf Hf O O O O O O O Hf O O Hf O O O O O Hf O Hf O O O O O O O Hf O Hf O Hf Hf O O O Hf O Hf Hf O O O O O O O O O O Sr O Zr O O Zr Sr Zr O Sr Sr Zr Zr O O Sr O Zr O Sr", "tags": "111001111100101010001101100110101000101010111000011100101001101101110101111211211211111112111211211121221121112122111221211122121221121121112211111111111111111111111111111111", "positions_angstrom": [[0.64, 4.264, 17.186], [4.934, 5.382, 10.458], [2.092, 1.57, 12.425], [3.596, 3.694, 6.865], [5.059, 10.08, 8.685], [5.424, 2.647, 14.115], [2.303, 6.728, 12.329], [8.67, 9.442, 11.947], [6.782, 1.843, 14.354], [2.02, 10.571, 13.037], [6.963, 6.134, 8.452], [6.933, 4.547, 8.743], [9.815, 10.475, 11.558], [4.485, 0.013, 5.475], [5.395, 4.28, 13.734], [4.47, 0.942, 7.989], [10.458, 3.797, 11.547], [0.477, 1.61, 8.132], [4.698, 9.013, 7.537], [1.615, 8.083, 7.324], [1.49, 7.186, 13.629], [10.217, 5.767, 9.626], [4.222, 6.594, 6.818], [3.758, 5.592, 15.457], [8.036, 3.568, 11.008], [10.227, 4.294, 7.474], [6.672, 10.283, 8.852], [3.864, 8.884, 11.301], [0.276, 3.722, 18.718], [5.058, 1.201, 6.472], [4.439, 2.507, 15.376], [3.952, 9.093, 6.073], [10.057, 10.464, 9.95], [4.401, 7.62, 5.537], [2.312, 8.982, 6.115], [0.42, 6.954, 7.252], [3.75, 6.207, 12.914], [8.428, 6.353, 7.75], [4.514, 3.862, 9.963], [5.656, 6.439, 7.56], [0.709, 9.987, 12.284], [4.059, 3.789, 8.413], [3.23, 2.694, 12.419], [3.364, 3.336, 10.947], [7.222, 3.248, 9.675], [4.502, 2.638, 6.021], [7.608, 0.792, 7.953], [0.862, 3.185, 7.949], [8.03, 2.126, 8.824], [5.883, 6.553, 11.117], [1.927, 3.311, 16.93], [0.699, 4.704, 10.489], [9.959, 5.845, 7.99], [2.048, 3.235, 6.849], [6.48, 7.825, 14.834], [10.395, 0.1, 8.386], [6.914, 6.963, 9.842], [1.39, 3.783, 9.376], [3.802, 5.15, 6.217], [4.199, 9.814, 10.02], [4.638, 1.993, 12.827], [8.996, 0.065, 7.524], [2.614, 7.869, 11.177], [3.912, 4.965, 14.022], [0.916, 9.347, 8.125], [9.134, 3.059, 12.114], [5.736, 2.794, 10.101], [5.184, 7.977, 11.487], [6.688, 1.162, 6.636], [1.615, 5.648, 11.363], [2.917, 7.122, 7.733], [6.897, 6.191, 12.28], [0.907, 8.607, 22.287], [3.253, 7.675, 23.252], [6.235, 5.994, 17.811], [6.176, 0.594, 26.662], [7.115, 3.803, 20.917], [9.727, 8.697, 20.281], [8.106, 6.37, 25.022], [0.884, 3.849, 21.972], [7.677, 1.679, 20.044], [9.37, 4.33, 24.28], [8.351, 4.408, 19.476], [1.378, 10.342, 21.218], [7.897, 5.129, 17.578], [8.839, 6.822, 18.839], [6.457, 10.525, 21.868], [4.907, 6.88, 22.112], [-0.399, 2.694, 23.291], [4.704, 6.17, 25.531], [8.55, 7.933, 22.856], [4.986, 2.713, 23.86], [3.954, 7.766, 20.586], [3.016, 9.761, 25.49], [6.378, 1.673, 18.516], [9.738, 6.288, 23.749], [7.042, 7.948, 24.316], [3.443, 2.819, 22.508], [9.293, 0.973, 15.543], [8.408, 10.504, 21.98], [6.088, 5.171, 26.505], [3.28, 5.562, 21.865], [-0.192, 7.871, 24.786], [4.936, 10.212, 25.471], [2.123, 7.288, 21.312], [5.967, 8.663, 22.627], [6.85, 3.036, 24.572], [5.783, 6.312, 23.844], [5.929, 2.483, 22.018], [6.614, 5.888, 21.229], [1.428, 2.833, 24.406], [9.495, 6.023, 21.702], [2.18, 0.905, 24.234], [5.502, 8.24, 25.642], [9.736, 8.864, 14.925], [8.193, 7.412, 20.794], [2.893, 10.657, 22.528], [5.821, 0.626, 23.854], [4.062, 4.457, 24.508], [8.889, 3.357, 21.774], [2.95, 6.901, 26.034], [2.348, 4.425, 23.344], [0.121, 0.959, 19.757], [0.259, 7.745, 18.639], [7.985, 9.627, 24.933], [9.329, 1.162, 24.377], [1.71, 0.646, 17.278], [8.341, 2.757, 26.611], [9.708, 9.48, 17.864], [1.277, 5.996, 23.999], [3.896, 1.647, 25.058], [1.582, 2.065, 18.772], [7.238, 4.58, 15.583], [7.618, 1.286, 25.492], [9.819, 3.915, 16.32], [9.656, 9.7, 23.626], [7.742, 4.413, 25.707], [0.417, 0.95, 22.53], [1.73, 8.724, 19.698], [5.284, 0.6, 20.292], [1.9, 8.029, 24.789], [0.895, 9.96, 24.538], [4.1, 2.288, 20.684], [-0.295, 4.572, 20.53], [8.793, 3.525, 13.574], [7.373, 2.937, 17.331], [7.119, 9.035, 20.213], [3.428, 9.762, 12.611], [9.268, 6.428, 13.67], [4.365, 9.758, 16.436], [0.942, 6.223, 19.985], [4.354, 1.596, 17.912], [9.366, 1.458, 12.029], [5.576, 3.368, 19.605], [4.241, 4.369, 17.618], [0.752, 5.879, 17.078], [0.182, 10.115, 16.222], [2.001, 10.528, 14.65], [1.136, 8.269, 16.618], [-0.059, 7.029, 15.26], [9.07, 7.173, 11.489], [3.465, 0.955, 16.255], [8.663, 6.606, 16.195], [3.979, 9.52, 18.997], [7.176, 8.263, 17.311], [7.406, 6.135, 14.384], [8.762, 10.445, 19.627], [2.829, 3.859, 13.479], [2.872, 3.379, 19.561], [3.653, 7.988, 15.064], [2.696, 0.88, 20.017], [8.371, 2.766, 15.469], [7.315, 10.546, 18.007], [7.7, 9.969, 14.112]]}, "run_times": ["melt and quench of 2 cells with the learned potential PET-MAD, 64 runs (174 atoms): 2,868 to 5,263 s each on 4 vCPUs (AMD EPYC, Intel Xeon).", "r²SCAN relaxation, 127 runs (174 atoms): 126 to 1,047 s each on 16 vCPUs (AMD EPYC, Intel Xeon).", "HSE06 single point, 4 runs (174 atoms): 421 to 773 s each on 16 vCPUs (AMD EPYC)."]}